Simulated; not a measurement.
{"material": "amorphous B₂Sr₂O₅ on GaN", "family": "amorphous insulators on GaN and silicon carbide", "design": {"channel": "GaN", "host": "Sr", "guest": "B", "share": 0.5, "nitrogen": 0}, "what": "one periodic stack of amorphous B₂Sr₂O₅ and GaN(0001), with two interfaces", "formula": "Ga120Sr26B26H18N120O74", "method": "Quenched from the melt with the learned potential PET-MAD, and partly relaxed in r²SCAN with the channel's inner planes held. The barriers use this stack's line-up, HSE06 edges for the channel, and dielectric-dependent PBE0 edges for the vibrating glass. The channel is two mirrored halves, whose backs are capped with hydrogen and face each other across a gap.", "check_against_measurements": {"summary": "Barriers for holes were compared with 18 photoemission values from three groups, mostly of simple oxides on GaN. A change of insulator within one group's values was 0.63 eV off, against 1.03 eV for predicting no change, but among the metal oxides alone it was hardly better than predicting no change. Barriers for electrons failed the same check (1.6 eV off, no better than no change), and oxynitrides, the interface's own dipole and the other properties are unchecked.", "properties": {"barrier for holes": {"bar": "missed, with an error in a change of 0.63 eV, where 0.5 was allowed and predicting no change gives 1.03", "least_change_taken_as_resolved": "0.65 eV"}}, "failed": {"barrier for electrons": "an error in a change of 1.63 eV, against a bar of 0.50 and 1.60 for predicting no change"}}, "known_limit": "Against 12 measured cases on GaN and SiC, ten of this method's conduction edges were within about 0.8 eV, as often high as low. MgO's was about 3 eV too low, and that of an oxide of Al and Ti 1.5 eV too high. So a change in the barrier for electrons between insulators was no better than predicting none.", "caveats": ["By our own rule, a cell is partly crystallised if its cations' strongest Bragg peak is over half a perfect crystal's. Glassy ones have 0.15 to 0.4 of it, and some lie between.", "The hybrid's gaps of these glasses can miss those of real films by about 2 eV either way. Silica's is 9.9 eV against a measured 8.9 (Afanas'ev and Stesmans, 2000), and MgO's barriers on GaN are 2.3 eV for holes and 0.1 for electrons, against a measured 1.2 and 2.8 (Supardan and colleagues, 2019)."], "quench_ps": 13.8, "partly_crystallised": false, "strongest_bragg_peak_of_the_cations": 0.209, "barriers_ev": {"electrons": 2.681, "holes": 0.896}, "r2scan_gap_at_one_k_point_ev": 1.202, "largest_force_left_ev_angstrom": 0.181, "structure_from_learned_potential": {"lattice_angstrom": [[9.567, 5.524, 0.0], [-9.567, 5.524, 0.0], [0.0, 0.0, 49.263]], "sites_fractional": [["Ga", 0.9996, 0.5033, 0.5733], ["Ga", 0.1751, 0.8332, 0.5746], ["Ga", 0.0014, 0.0021, 0.5686], ["Ga", 0.1682, 0.334, 0.5693], ["Ga", 0.3392, 0.6666, 0.5718], ["Ga", 0.3356, 0.1683, 0.5669], ["Ga", 0.5043, 0.4966, 0.571], ["Ga", 0.6813, 0.8353, 0.57], ["Ga", 0.5105, 0.9983, 0.5679], ["Ga", 0.6629, 0.3312, 0.5704], ["Ga", 0.8321, 0.6639, 0.5617], ["Ga", 0.8339, 0.1705, 0.5686], ["N", 0.1705, 0.6683, 0.5582], ["N", 0.3387, 0.999, 0.5581], ["N", 0.1675, 0.1664, 0.5548], ["N", 0.338, 0.4982, 0.5578], ["N", 0.509, 0.8308, 0.5568], ["N", 0.5008, 0.3331, 0.5556], ["N", 0.665, 0.663, 0.5551], ["N", 0.8395, 0.0066, 0.5558], ["N", 0.6688, 0.1711, 0.5557], ["N", 0.8308, 0.4956, 0.5564], ["N", 0.004, 0.8328, 0.5584], ["N", 0.0025, 0.338, 0.5578], ["Ga", 0.1673, 0.6669, 0.5185], ["Ga", 0.3336, 0.9989, 0.5174], ["Ga", 0.1668, 0.1674, 0.516], ["Ga", 0.3342, 0.5001, 0.5177], ["Ga", 0.5006, 0.8319, 0.5172], ["Ga", 0.5006, 0.3341, 0.5165], ["Ga", 0.6641, 0.666, 0.5158], ["Ga", 0.8338, 0.0009, 0.5166], ["Ga", 0.6668, 0.1675, 0.5165], ["Ga", 0.8333, 0.4968, 0.5164], ["Ga", 0.0034, 0.8354, 0.5167], ["Ga", 0.0007, 0.3346, 0.5176], ["N", 0.0, 0.5, 0.5038], ["N", 0.1667, 0.8333, 0.5038], ["N", 0.0, 0.0, 0.5038], ["N", 0.1667, 0.3333, 0.5038], ["N", 0.3333, 0.6667, 0.5038], ["N", 0.3333, 0.1667, 0.5038], ["N", 0.5, 0.5, 0.5038], ["N", 0.6667, 0.8333, 0.5038], ["N", 0.5, 0.0, 0.5038], ["N", 0.6667, 0.3333, 0.5038], ["N", 0.8333, 0.6667, 0.5038], ["N", 0.8333, 0.1667, 0.5038], ["Ga", 0.0, 0.5, 0.4641], ["Ga", 0.1667, 0.8333, 0.4641], ["Ga", 0.0, 0.0, 0.4641], ["Ga", 0.1667, 0.3333, 0.4641], ["Ga", 0.3333, 0.6667, 0.4641], ["Ga", 0.3333, 0.1667, 0.4641], ["Ga", 0.5, 0.5, 0.4641], ["Ga", 0.6667, 0.8333, 0.4641], ["Ga", 0.5, 0.0, 0.4641], ["Ga", 0.6667, 0.3333, 0.4641], ["Ga", 0.8333, 0.6667, 0.4641], ["Ga", 0.8333, 0.1667, 0.4641], ["N", 0.1667, 0.6667, 0.4511], ["N", 0.3333, 1.0, 0.4511], ["N", 0.1667, 0.1667, 0.4511], ["N", 0.3333, 0.5, 0.4511], ["N", 0.5, 0.8333, 0.4511], ["N", 0.5, 0.3333, 0.4511], ["N", 0.6667, 0.6667, 0.4511], ["N", 0.8333, 1.0, 0.4511], ["N", 0.6667, 0.1667, 0.4511], ["N", 0.8333, 0.5, 0.4511], ["N", 0.0, 0.8333, 0.4511], ["N", 1.0, 0.3333, 0.4511], ["Ga", 0.1667, 0.6667, 0.4114], ["Ga", 0.3333, 1.0, 0.4114], ["Ga", 0.1667, 0.1667, 0.4114], ["Ga", 0.3333, 0.5, 0.4114], ["Ga", 0.5, 0.8333, 0.4114], ["Ga", 0.5, 0.3333, 0.4114], ["Ga", 0.6667, 0.6667, 0.4114], ["Ga", 0.8333, 1.0, 0.4114], ["Ga", 0.6667, 0.1667, 0.4114], ["Ga", 0.8333, 0.5, 0.4114], ["Ga", 0.0, 0.8333, 0.4114], ["Ga", 1.0, 0.3333, 0.4114], ["N", 0.0, 0.5, 0.3984], ["N", 0.1667, 0.8333, 0.3984], ["N", 0.0, 0.0, 0.3984], ["N", 0.1667, 0.3333, 0.3984], ["N", 0.3333, 0.6667, 0.3984], ["N", 0.3333, 0.1667, 0.3984], ["N", 0.5, 0.5, 0.3984], ["N", 0.6667, 0.8333, 0.3984], ["N", 0.5, 0.0, 0.3984], ["N", 0.6667, 0.3333, 0.3984], ["N", 0.8333, 0.6667, 0.3984], ["N", 0.8333, 0.1667, 0.3984], ["Ga", 0.0, 0.5, 0.3587], ["Ga", 0.1667, 0.8333, 0.3587], ["Ga", 0.0, 0.0, 0.3587], ["Ga", 0.1667, 0.3333, 0.3587], ["Ga", 0.3333, 0.6667, 0.3587], ["Ga", 0.3333, 0.1667, 0.3587], ["Ga", 0.5, 0.5, 0.3587], ["Ga", 0.6667, 0.8333, 0.3587], ["Ga", 0.5, 0.0, 0.3587], ["Ga", 0.6667, 0.3333, 0.3587], ["Ga", 0.8333, 0.6667, 0.3587], ["Ga", 0.8333, 0.1667, 0.3587], ["N", 0.1667, 0.6667, 0.3457], ["N", 0.3333, 1.0, 0.3457], ["N", 0.1667, 0.1667, 0.3457], ["N", 0.3333, 0.5, 0.3457], ["N", 0.5, 0.8333, 0.3457], ["N", 0.5, 0.3333, 0.3457], ["N", 0.6667, 0.6667, 0.3457], ["N", 0.8333, 1.0, 0.3457], ["N", 0.6667, 0.1667, 0.3457], ["N", 0.8333, 0.5, 0.3457], ["N", 0.0, 0.8333, 0.3457], ["N", 1.0, 0.3333, 0.3457], ["H", 0.3333, 1.0, 0.325], ["H", 0.1667, 0.1667, 0.325], ["H", 0.3333, 0.5, 0.325], ["H", 0.5, 0.8333, 0.325], ["H", 0.6667, 0.6667, 0.325], ["H", 0.6667, 0.1667, 0.325], ["H", 0.8333, 0.5, 0.325], ["H", 0.0, 0.8333, 0.325], ["H", 1.0, 0.3333, 0.325], ["Ga", 0.9898, 0.4966, 0.9989], ["Ga", 0.1611, 0.8302, 0.9986], ["Ga", 0.9973, 0.9985, 0.0005], ["Ga", 0.1671, 0.3334, 0.9997], ["Ga", 0.3333, 0.6684, 0.9997], ["Ga", 0.3304, 0.1657, 0.9996], ["Ga", 0.4956, 0.4966, 0.0005], ["Ga", 0.6576, 0.8258, 0.9993], ["Ga", 0.5059, 0.003, 0.0006], ["Ga", 0.6658, 0.3332, 0.0032], ["Ga", 0.8338, 0.6688, 0.0017], ["Ga", 0.8297, 0.1644, 0.002], ["N", 0.1617, 0.6632, 0.0111], ["N", 0.3325, 0.998, 0.0105], ["N", 0.1637, 0.1651, 0.0131], ["N", 0.331, 0.5011, 0.0131], ["N", 0.4981, 0.8345, 0.0137], ["N", 0.4962, 0.3306, 0.0138], ["N", 0.6626, 0.6626, 0.0126], ["N", 0.8274, 0.9933, 0.0125], ["N", 0.6668, 0.1676, 0.0151], ["N", 0.8313, 0.5026, 0.0145], ["N", 0.0004, 0.8343, 0.0145], ["N", 0.9998, 0.3334, 0.0118], ["Ga", 0.1659, 0.6663, 0.0518], ["Ga", 0.333, 0.9996, 0.0519], ["Ga", 0.1663, 0.1663, 0.0526], ["Ga", 0.3331, 0.5004, 0.0527], ["Ga", 0.5001, 0.8335, 0.0529], ["Ga", 0.4993, 0.3331, 0.0531], ["Ga", 0.6661, 0.6662, 0.0526], ["Ga", 0.8325, 0.9982, 0.0525], ["Ga", 0.6665, 0.1665, 0.0538], ["Ga", 0.8338, 0.5009, 0.0534], ["Ga", 0.0006, 0.8337, 0.0532], ["Ga", 0.0007, 0.334, 0.0523], ["N", 0.0, 0.5, 0.0657], ["N", 0.1667, 0.8333, 0.0657], ["N", 0.0, 0.0, 0.0657], ["N", 0.1667, 0.3333, 0.0657], ["N", 0.3333, 0.6667, 0.0657], ["N", 0.3333, 0.1667, 0.0657], ["N", 0.5, 0.5, 0.0657], ["N", 0.6667, 0.8333, 0.0657], ["N", 0.5, 0.0, 0.0657], ["N", 0.6667, 0.3333, 0.0657], ["N", 0.8333, 0.6667, 0.0657], ["N", 0.8333, 0.1667, 0.0657], ["Ga", 0.0, 0.5, 0.1054], ["Ga", 0.1667, 0.8333, 0.1054], ["Ga", 0.0, 0.0, 0.1054], ["Ga", 0.1667, 0.3333, 0.1054], ["Ga", 0.3333, 0.6667, 0.1054], ["Ga", 0.3333, 0.1667, 0.1054], ["Ga", 0.5, 0.5, 0.1054], ["Ga", 0.6667, 0.8333, 0.1054], ["Ga", 0.5, 0.0, 0.1054], ["Ga", 0.6667, 0.3333, 0.1054], ["Ga", 0.8333, 0.6667, 0.1054], ["Ga", 0.8333, 0.1667, 0.1054], ["N", 0.1667, 0.6667, 0.1184], ["N", 0.3333, 1.0, 0.1184], ["N", 0.1667, 0.1667, 0.1184], ["N", 0.3333, 0.5, 0.1184], ["N", 0.5, 0.8333, 0.1184], ["N", 0.5, 0.3333, 0.1184], ["N", 0.6667, 0.6667, 0.1184], ["N", 0.8333, 1.0, 0.1184], ["N", 0.6667, 0.1667, 0.1184], ["N", 0.8333, 0.5, 0.1184], ["N", 0.0, 0.8333, 0.1184], ["N", 1.0, 0.3333, 0.1184], ["Ga", 0.1667, 0.6667, 0.1582], ["Ga", 0.3333, 1.0, 0.1582], ["Ga", 0.1667, 0.1667, 0.1582], ["Ga", 0.3333, 0.5, 0.1582], ["Ga", 0.5, 0.8333, 0.1582], ["Ga", 0.5, 0.3333, 0.1582], ["Ga", 0.6667, 0.6667, 0.1582], ["Ga", 0.8333, 1.0, 0.1582], ["Ga", 0.6667, 0.1667, 0.1582], ["Ga", 0.8333, 0.5, 0.1582], ["Ga", 0.0, 0.8333, 0.1582], ["Ga", 1.0, 0.3333, 0.1582], ["N", 0.0, 0.5, 0.1712], ["N", 0.1667, 0.8333, 0.1712], ["N", 0.0, 0.0, 0.1712], ["N", 0.1667, 0.3333, 0.1712], ["N", 0.3333, 0.6667, 0.1712], ["N", 0.3333, 0.1667, 0.1712], ["N", 0.5, 0.5, 0.1712], ["N", 0.6667, 0.8333, 0.1712], ["N", 0.5, 0.0, 0.1712], ["N", 0.6667, 0.3333, 0.1712], ["N", 0.8333, 0.6667, 0.1712], ["N", 0.8333, 0.1667, 0.1712], ["Ga", 0.0, 0.5, 0.2109], ["Ga", 0.1667, 0.8333, 0.2109], ["Ga", 0.0, 0.0, 0.2109], ["Ga", 0.1667, 0.3333, 0.2109], ["Ga", 0.3333, 0.6667, 0.2109], ["Ga", 0.3333, 0.1667, 0.2109], ["Ga", 0.5, 0.5, 0.2109], ["Ga", 0.6667, 0.8333, 0.2109], ["Ga", 0.5, 0.0, 0.2109], ["Ga", 0.6667, 0.3333, 0.2109], ["Ga", 0.8333, 0.6667, 0.2109], ["Ga", 0.8333, 0.1667, 0.2109], ["N", 0.1667, 0.6667, 0.2239], ["N", 0.3333, 1.0, 0.2239], ["N", 0.1667, 0.1667, 0.2239], ["N", 0.3333, 0.5, 0.2239], ["N", 0.5, 0.8333, 0.2239], ["N", 0.5, 0.3333, 0.2239], ["N", 0.6667, 0.6667, 0.2239], ["N", 0.8333, 1.0, 0.2239], ["N", 0.6667, 0.1667, 0.2239], ["N", 0.8333, 0.5, 0.2239], ["N", 0.0, 0.8333, 0.2239], ["N", 1.0, 0.3333, 0.2239], ["H", 0.3333, 1.0, 0.2446], ["H", 0.1667, 0.1667, 0.2446], ["H", 0.3333, 0.5, 0.2446], ["H", 0.5, 0.8333, 0.2446], ["H", 0.6667, 0.6667, 0.2446], ["H", 0.6667, 0.1667, 0.2446], ["H", 0.8333, 0.5, 0.2446], ["H", 0.0, 0.8333, 0.2446], ["H", 1.0, 0.3333, 0.2446], ["O", 0.1275, 0.3257, 0.7144], ["O", 0.0465, 0.7413, 0.8129], ["O", 0.7814, 0.876, 0.7304], ["O", 0.3004, 0.0924, 0.8937], ["O", 0.7101, 0.6706, 0.783], ["B", 0.0741, 0.2683, 0.6894], ["O", 0.9332, 0.1177, 0.7826], ["O", 0.5672, 0.6907, 0.6803], ["O", 0.1471, 0.7517, 0.7012], ["O", 0.5915, 0.213, 0.7679], ["O", 0.5532, 0.5009, 0.6076], ["B", 0.573, 0.3069, 0.7809], ["O", 0.3094, 0.1865, 0.6049], ["O", 0.6053, 0.7811, 0.9627], ["B", 0.9894, 0.2579, 0.7788], ["O", 0.998, 0.9236, 0.8322], ["Sr", 0.944, 0.1168, 0.6394], ["B", 0.4498, 0.6953, 0.6884], ["B", 0.3338, 0.3323, 0.9611], ["O", 0.102, 0.1397, 0.8869], ["B", 0.6086, 0.4255, 0.6208], ["O", 0.8581, 0.7146, 0.9643], ["O", 0.2046, 0.3237, 0.9625], ["O", 0.1987, 0.5661, 0.7991], ["O", 0.6806, 0.1529, 0.8454], ["O", 0.1373, 0.3372, 0.7834], ["Sr", 0.7435, 0.0011, 0.6956], ["O", 0.6818, 0.3387, 0.9663], ["B", 0.3277, 0.1369, 0.7959], ["Sr", 0.7898, 0.3611, 0.7363], ["O", 0.0366, 0.4122, 0.9093], ["O", 0.689, 0.0279, 0.9265], ["Sr", 0.9781, 0.1904, 0.9248], ["B", 0.9653, 0.3936, 0.8856], ["O", 0.4025, 0.3313, 0.854], ["Sr", 0.3986, 0.0644, 0.6304], ["Sr", 0.9712, 0.4864, 0.8208], ["O", 0.7666, 0.5961, 0.8513], ["O", 0.4709, 0.6477, 0.8446], ["B", 0.4222, 0.7283, 0.8435], ["O", 0.4548, 0.3478, 0.7054], ["O", 0.6226, 0.32, 0.6075], ["O", 0.7359, 0.5565, 0.7432], ["Sr", 0.5131, 0.2024, 0.9286], ["Sr", 0.7789, 0.7004, 0.7002], ["O", 0.6745, 0.0475, 0.6459], ["O", 0.3234, 0.532, 0.762], ["O", 0.9163, 0.3242, 0.774], ["Sr", 0.2969, 0.8206, 0.793], ["Sr", 0.4621, 0.0048, 0.7323], ["B", 0.8174, 0.213, 0.8525], ["B", 0.0201, 0.6522, 0.6878], ["B", 0.1252, 0.7961, 0.7276], ["B", 0.8024, 0.4283, 0.952], ["O", 0.204, 0.1077, 0.7853], ["Sr", 0.1177, 0.9895, 0.6865], ["O", 0.8001, 0.1558, 0.6058], ["O", 0.9369, 0.4805, 0.9627], ["O", 0.5476, 0.9992, 0.6053], ["B", 0.9893, 0.8367, 0.9619], ["O", 0.8137, 0.1429, 0.9649], ["O", 0.2063, 0.7925, 0.7475], ["B", 0.6756, 0.0692, 0.6186], ["O", 0.9968, 0.9646, 0.9631], ["O", 0.4887, 0.7983, 0.9233], ["O", 0.9173, 0.2433, 0.833], ["B", 0.714, 0.5652, 0.7694], ["O", 0.864, 0.2516, 0.8795], ["O", 0.9469, 0.2484, 0.6798], ["O", 0.4925, 0.4035, 0.9017], ["B", 0.1778, 0.17, 0.6061], ["B", 0.0225, 0.8319, 0.8232], ["B", 0.3921, 0.2086, 0.699], ["O", 0.9438, 0.5239, 0.6992], ["O", 0.7509, 0.835, 0.6035], ["B", 0.2229, 0.4876, 0.7817], ["O", 0.3179, 0.1104, 0.7191], ["Sr", 0.5686, 0.5232, 0.8216], ["O", 0.3774, 0.8131, 0.8422], ["O", 0.5573, 0.0317, 0.9638], ["O", 0.6666, 0.169, 0.7067], ["Sr", 0.0921, 0.1742, 0.8253], ["O", 0.1865, 0.8505, 0.6117], ["O", 0.1463, 0.2222, 0.6729], ["O", 0.3266, 0.6135, 0.6742], ["O", 0.6852, 0.4438, 0.7869], ["O", 0.0601, 0.0364, 0.6059], ["O", 0.3553, 0.7001, 0.963], ["Sr", 0.1678, 0.6396, 0.6357], ["Sr", 0.2021, 0.5738, 0.7202], ["Sr", 0.442, 0.0498, 0.8574], ["O", 0.1067, 0.8217, 0.9618], ["Sr", 0.7668, 0.3169, 0.6665], ["O", 0.3428, 0.2109, 0.9622], ["B", 0.5507, 0.9388, 0.9158], ["O", 0.5237, 0.9081, 0.7734], ["O", 0.9926, 0.6965, 0.6644], ["B", 0.4821, 0.7601, 0.9507], ["Sr", 0.7046, 0.1048, 0.7957], ["O", 0.3795, 0.1594, 0.6723], ["O", 0.9822, 0.5022, 0.8701], ["Sr", 0.038, 0.624, 0.9192], ["O", 0.028, 0.8359, 0.7279], ["B", 0.4438, 0.3676, 0.878], ["B", 0.8258, 0.6546, 0.8731], ["Sr", 0.9228, 0.7829, 0.6267], ["Sr", 0.5629, 0.7422, 0.7529], ["O", 0.8894, 0.9051, 0.6647], ["B", 0.6859, 0.0658, 0.953], ["O", 0.3534, 0.6622, 0.6081], ["O", 0.1579, 0.2833, 0.6066], ["Sr", 0.6658, 0.6122, 0.9311], ["O", 0.6407, 0.4504, 0.6473], ["O", 0.9733, 0.5158, 0.6086], ["O", 0.8735, 0.7115, 0.8959], ["O", 0.4555, 0.7759, 0.7104], ["O", 0.4584, 0.4598, 0.9629], ["O", 0.3574, 0.0574, 0.8121], ["B", 0.1995, 0.1137, 0.8902], ["Sr", 0.2851, 0.2884, 0.7454], ["Sr", 0.5625, 0.7631, 0.6331], ["Sr", 0.3964, 0.4104, 0.6629], ["Sr", 0.9356, 0.9054, 0.7657], ["O", 0.4901, 0.9954, 0.902], ["O", 0.4437, 0.2832, 0.7906], ["O", 0.7812, 0.4629, 0.927]]}, "structure_after_r2scan": {"lattice_angstrom": [[9.567, 5.524, 0.0], [-9.567, 5.524, 0.0], [0.0, 0.0, 49.263]], "sites_fractional": [["Ga", 0.0018, 0.4941, 0.5747], ["Ga", 0.1649, 0.8295, 0.5737], ["Ga", 0.002, 0.0061, 0.5684], ["Ga", 0.1709, 0.3355, 0.569], ["Ga", 0.3371, 0.6685, 0.5722], ["Ga", 0.3352, 0.1647, 0.5678], ["Ga", 0.5028, 0.4976, 0.5702], ["Ga", 0.6779, 0.8327, 0.57], ["Ga", 0.5055, 0.9997, 0.5692], ["Ga", 0.6638, 0.3334, 0.5694], ["Ga", 0.8325, 0.6663, 0.5627], ["Ga", 0.83, 0.1657, 0.5673], ["N", 0.1661, 0.6641, 0.5584], ["N", 0.3341, 0.9955, 0.5579], ["N", 0.1701, 0.168, 0.5549], ["N", 0.3378, 0.5016, 0.5575], ["N", 0.5079, 0.834, 0.5573], ["N", 0.4984, 0.3317, 0.5556], ["N", 0.6645, 0.6621, 0.5548], ["N", 0.8369, 0.0027, 0.5554], ["N", 0.6657, 0.1704, 0.5555], ["N", 0.8357, 0.4989, 0.5577], ["N", 0.0009, 0.8364, 0.5571], ["N", 0.0018, 0.3315, 0.5571], ["Ga", 0.1665, 0.666, 0.5188], ["Ga", 0.3331, 0.9985, 0.5177], ["Ga", 0.1672, 0.1675, 0.5162], ["Ga", 0.3341, 0.5009, 0.5177], ["Ga", 0.5006, 0.8327, 0.5177], ["Ga", 0.4996, 0.3334, 0.5166], ["Ga", 0.6646, 0.6662, 0.5158], ["Ga", 0.8337, 0.0002, 0.5165], ["Ga", 0.6659, 0.1669, 0.5165], ["Ga", 0.8345, 0.4978, 0.5171], ["Ga", 0.0025, 0.8355, 0.5168], ["Ga", 0.0009, 0.3341, 0.5175], ["N", 0.0, 0.5, 0.5038], ["N", 0.1667, 0.8333, 0.5038], ["N", 0.0, 0.0, 0.5038], ["N", 0.1667, 0.3333, 0.5038], ["N", 0.3333, 0.6667, 0.5038], ["N", 0.3333, 0.1667, 0.5038], ["N", 0.5, 0.5, 0.5038], ["N", 0.6667, 0.8333, 0.5038], ["N", 0.5, 0.0, 0.5038], ["N", 0.6667, 0.3333, 0.5038], ["N", 0.8333, 0.6667, 0.5038], ["N", 0.8333, 0.1667, 0.5038], ["Ga", 0.0, 0.5, 0.4641], ["Ga", 0.1667, 0.8333, 0.4641], ["Ga", 0.0, 0.0, 0.4641], ["Ga", 0.1667, 0.3333, 0.4641], ["Ga", 0.3333, 0.6667, 0.4641], ["Ga", 0.3333, 0.1667, 0.4641], ["Ga", 0.5, 0.5, 0.4641], ["Ga", 0.6667, 0.8333, 0.4641], ["Ga", 0.5, 0.0, 0.4641], ["Ga", 0.6667, 0.3333, 0.4641], ["Ga", 0.8333, 0.6667, 0.4641], ["Ga", 0.8333, 0.1667, 0.4641], ["N", 0.1667, 0.6667, 0.4511], ["N", 0.3333, 1.0, 0.4511], ["N", 0.1667, 0.1667, 0.4511], ["N", 0.3333, 0.5, 0.4511], ["N", 0.5, 0.8333, 0.4511], ["N", 0.5, 0.3333, 0.4511], ["N", 0.6667, 0.6667, 0.4511], ["N", 0.8333, 1.0, 0.4511], ["N", 0.6667, 0.1667, 0.4511], ["N", 0.8333, 0.5, 0.4511], ["N", 0.0, 0.8333, 0.4511], ["N", 1.0, 0.3333, 0.4511], ["Ga", 0.1667, 0.6667, 0.4114], ["Ga", 0.3333, 1.0, 0.4114], ["Ga", 0.1667, 0.1667, 0.4114], ["Ga", 0.3333, 0.5, 0.4114], ["Ga", 0.5, 0.8333, 0.4114], ["Ga", 0.5, 0.3333, 0.4114], ["Ga", 0.6667, 0.6667, 0.4114], ["Ga", 0.8333, 1.0, 0.4114], ["Ga", 0.6667, 0.1667, 0.4114], ["Ga", 0.8333, 0.5, 0.4114], ["Ga", 0.0, 0.8333, 0.4114], ["Ga", 1.0, 0.3333, 0.4114], ["N", 0.0, 0.5, 0.3984], ["N", 0.1667, 0.8333, 0.3984], ["N", 0.0, 0.0, 0.3984], ["N", 0.1667, 0.3333, 0.3984], ["N", 0.3333, 0.6667, 0.3984], ["N", 0.3333, 0.1667, 0.3984], ["N", 0.5, 0.5, 0.3984], ["N", 0.6667, 0.8333, 0.3984], ["N", 0.5, 0.0, 0.3984], ["N", 0.6667, 0.3333, 0.3984], ["N", 0.8333, 0.6667, 0.3984], ["N", 0.8333, 0.1667, 0.3984], ["Ga", 0.0, 0.5, 0.3587], ["Ga", 0.1667, 0.8333, 0.3587], ["Ga", 0.0, 0.0, 0.3587], ["Ga", 0.1667, 0.3333, 0.3587], ["Ga", 0.3333, 0.6667, 0.3587], ["Ga", 0.3333, 0.1667, 0.3587], ["Ga", 0.5, 0.5, 0.3587], ["Ga", 0.6667, 0.8333, 0.3587], ["Ga", 0.5, 0.0, 0.3587], ["Ga", 0.6667, 0.3333, 0.3587], ["Ga", 0.8333, 0.6667, 0.3587], ["Ga", 0.8333, 0.1667, 0.3587], ["N", 0.1667, 0.6667, 0.3457], ["N", 0.3333, 1.0, 0.3457], ["N", 0.1667, 0.1667, 0.3457], ["N", 0.3333, 0.5, 0.3457], ["N", 0.5, 0.8333, 0.3457], ["N", 0.5, 0.3333, 0.3457], ["N", 0.6667, 0.6667, 0.3457], ["N", 0.8333, 1.0, 0.3457], ["N", 0.6667, 0.1667, 0.3457], ["N", 0.8333, 0.5, 0.3457], ["N", 0.0, 0.8333, 0.3457], ["N", 1.0, 0.3333, 0.3457], ["H", 0.3333, 1.0, 0.325], ["H", 0.1667, 0.1667, 0.325], ["H", 0.3333, 0.5, 0.325], ["H", 0.5, 0.8333, 0.325], ["H", 0.6667, 0.6667, 0.325], ["H", 0.6667, 0.1667, 0.325], ["H", 0.8333, 0.5, 0.325], ["H", 0.0, 0.8333, 0.325], ["H", 1.0, 0.3333, 0.325], ["Ga", 0.9909, 0.4971, 0.9986], ["Ga", 0.1625, 0.8316, 0.9988], ["Ga", 0.9984, 0.0003, 0.0005], ["Ga", 0.1681, 0.3348, 0.9995], ["Ga", 0.3345, 0.6694, 0.9995], ["Ga", 0.3314, 0.1673, 0.9995], ["Ga", 0.4967, 0.4979, 0.0004], ["Ga", 0.6583, 0.828, 0.9987], ["Ga", 0.5057, 0.0041, 0.0007], ["Ga", 0.6667, 0.3342, 0.0029], ["Ga", 0.8348, 0.6703, 0.0017], ["Ga", 0.8295, 0.1648, 0.0013], ["N", 0.1626, 0.664, 0.0111], ["N", 0.333, 0.9997, 0.0108], ["N", 0.1649, 0.1665, 0.0131], ["N", 0.3323, 0.5023, 0.0131], ["N", 0.4991, 0.8356, 0.0137], ["N", 0.4976, 0.3321, 0.0138], ["N", 0.6636, 0.6648, 0.0123], ["N", 0.828, 0.9948, 0.0123], ["N", 0.6678, 0.1688, 0.015], ["N", 0.8325, 0.5039, 0.0143], ["N", 0.0013, 0.8356, 0.0146], ["N", 1.0, 0.3334, 0.0116], ["Ga", 0.166, 0.6663, 0.0517], ["Ga", 0.3331, 1.0, 0.0519], ["Ga", 0.1664, 0.1666, 0.0526], ["Ga", 0.3331, 0.5005, 0.0526], ["Ga", 0.5002, 0.8336, 0.0528], ["Ga", 0.4995, 0.3332, 0.053], ["Ga", 0.6661, 0.6665, 0.0525], ["Ga", 0.8323, 0.9984, 0.0523], ["Ga", 0.6667, 0.1667, 0.0537], ["Ga", 0.8338, 0.501, 0.0533], ["Ga", 0.0006, 0.8339, 0.0533], ["Ga", 0.0006, 0.3339, 0.0521], ["N", 0.0, 0.5, 0.0657], ["N", 0.1667, 0.8333, 0.0657], ["N", 0.0, 0.0, 0.0657], ["N", 0.1667, 0.3333, 0.0657], ["N", 0.3333, 0.6667, 0.0657], ["N", 0.3333, 0.1667, 0.0657], ["N", 0.5, 0.5, 0.0657], ["N", 0.6667, 0.8333, 0.0657], ["N", 0.5, 0.0, 0.0657], ["N", 0.6667, 0.3333, 0.0657], ["N", 0.8333, 0.6667, 0.0657], ["N", 0.8333, 0.1667, 0.0657], ["Ga", 0.0, 0.5, 0.1054], ["Ga", 0.1667, 0.8333, 0.1054], ["Ga", 0.0, 0.0, 0.1054], ["Ga", 0.1667, 0.3333, 0.1054], ["Ga", 0.3333, 0.6667, 0.1054], ["Ga", 0.3333, 0.1667, 0.1054], ["Ga", 0.5, 0.5, 0.1054], ["Ga", 0.6667, 0.8333, 0.1054], ["Ga", 0.5, 0.0, 0.1054], ["Ga", 0.6667, 0.3333, 0.1054], ["Ga", 0.8333, 0.6667, 0.1054], ["Ga", 0.8333, 0.1667, 0.1054], ["N", 0.1667, 0.6667, 0.1184], ["N", 0.3333, 1.0, 0.1184], ["N", 0.1667, 0.1667, 0.1184], ["N", 0.3333, 0.5, 0.1184], ["N", 0.5, 0.8333, 0.1184], ["N", 0.5, 0.3333, 0.1184], ["N", 0.6667, 0.6667, 0.1184], ["N", 0.8333, 1.0, 0.1184], ["N", 0.6667, 0.1667, 0.1184], ["N", 0.8333, 0.5, 0.1184], ["N", 0.0, 0.8333, 0.1184], ["N", 1.0, 0.3333, 0.1184], ["Ga", 0.1667, 0.6667, 0.1582], ["Ga", 0.3333, 1.0, 0.1582], ["Ga", 0.1667, 0.1667, 0.1582], ["Ga", 0.3333, 0.5, 0.1582], ["Ga", 0.5, 0.8333, 0.1582], ["Ga", 0.5, 0.3333, 0.1582], ["Ga", 0.6667, 0.6667, 0.1582], ["Ga", 0.8333, 1.0, 0.1582], ["Ga", 0.6667, 0.1667, 0.1582], ["Ga", 0.8333, 0.5, 0.1582], ["Ga", 0.0, 0.8333, 0.1582], ["Ga", 1.0, 0.3333, 0.1582], ["N", 0.0, 0.5, 0.1712], ["N", 0.1667, 0.8333, 0.1712], ["N", 0.0, 0.0, 0.1712], ["N", 0.1667, 0.3333, 0.1712], ["N", 0.3333, 0.6667, 0.1712], ["N", 0.3333, 0.1667, 0.1712], ["N", 0.5, 0.5, 0.1712], ["N", 0.6667, 0.8333, 0.1712], ["N", 0.5, 0.0, 0.1712], ["N", 0.6667, 0.3333, 0.1712], ["N", 0.8333, 0.6667, 0.1712], ["N", 0.8333, 0.1667, 0.1712], ["Ga", 0.0, 0.5, 0.2109], ["Ga", 0.1667, 0.8333, 0.2109], ["Ga", 0.0, 0.0, 0.2109], ["Ga", 0.1667, 0.3333, 0.2109], ["Ga", 0.3333, 0.6667, 0.2109], ["Ga", 0.3333, 0.1667, 0.2109], ["Ga", 0.5, 0.5, 0.2109], ["Ga", 0.6667, 0.8333, 0.2109], ["Ga", 0.5, 0.0, 0.2109], ["Ga", 0.6667, 0.3333, 0.2109], ["Ga", 0.8333, 0.6667, 0.2109], ["Ga", 0.8333, 0.1667, 0.2109], ["N", 0.1667, 0.6667, 0.2239], ["N", 0.3333, 1.0, 0.2239], ["N", 0.1667, 0.1667, 0.2239], ["N", 0.3333, 0.5, 0.2239], ["N", 0.5, 0.8333, 0.2239], ["N", 0.5, 0.3333, 0.2239], ["N", 0.6667, 0.6667, 0.2239], ["N", 0.8333, 1.0, 0.2239], ["N", 0.6667, 0.1667, 0.2239], ["N", 0.8333, 0.5, 0.2239], ["N", 0.0, 0.8333, 0.2239], ["N", 1.0, 0.3333, 0.2239], ["H", 0.3333, 1.0, 0.2446], ["H", 0.1667, 0.1667, 0.2446], ["H", 0.3333, 0.5, 0.2446], ["H", 0.5, 0.8333, 0.2446], ["H", 0.6667, 0.6667, 0.2446], ["H", 0.6667, 0.1667, 0.2446], ["H", 0.8333, 0.5, 0.2446], ["H", 0.0, 0.8333, 0.2446], ["H", 1.0, 0.3333, 0.2446], ["O", 0.116, 0.3679, 0.7166], ["O", 0.0288, 0.7844, 0.8139], ["O", 0.767, 0.9288, 0.7307], ["O", 0.2895, 0.1182, 0.8944], ["O", 0.6937, 0.7142, 0.7832], ["B", 0.0718, 0.3222, 0.6907], ["O", 0.9158, 0.1642, 0.7835], ["O", 0.5624, 0.7348, 0.6793], ["O", 0.1111, 0.8032, 0.6968], ["O", 0.5731, 0.2535, 0.768], ["O", 0.5469, 0.5011, 0.6065], ["B", 0.5579, 0.3498, 0.7807], ["O", 0.3034, 0.1679, 0.6058], ["O", 0.6089, 0.7907, 0.9618], ["B", 0.9712, 0.3048, 0.7804], ["O", 0.9393, 0.9465, 0.8258], ["Sr", 0.9685, 0.2023, 0.6374], ["B", 0.4438, 0.7381, 0.6878], ["B", 0.3363, 0.3366, 0.9611], ["O", 0.0836, 0.151, 0.885], ["B", 0.5925, 0.4203, 0.6195], ["O", 0.8621, 0.7153, 0.9642], ["O", 0.2084, 0.3299, 0.9626], ["O", 0.1757, 0.6141, 0.7997], ["O", 0.6609, 0.1851, 0.8468], ["O", 0.1189, 0.3851, 0.785], ["Sr", 0.7426, 0.0586, 0.6945], ["O", 0.6845, 0.3398, 0.9661], ["B", 0.3171, 0.1831, 0.798], ["Sr", 0.7758, 0.4074, 0.738], ["O", 0.043, 0.4368, 0.9062], ["O", 0.6788, 0.045, 0.9251], ["Sr", 0.9584, 0.2107, 0.921], ["B", 0.9542, 0.4202, 0.8854], ["O", 0.4014, 0.3676, 0.8554], ["Sr", 0.4517, 0.1427, 0.6405], ["Sr", 0.9482, 0.5249, 0.821], ["O", 0.769, 0.5939, 0.8491], ["O", 0.4564, 0.6829, 0.8408], ["B", 0.4012, 0.7579, 0.8403], ["O", 0.4408, 0.4007, 0.7086], ["O", 0.6314, 0.3323, 0.6062], ["O", 0.7295, 0.6114, 0.7427], ["Sr", 0.5144, 0.2125, 0.928], ["Sr", 0.7769, 0.7629, 0.7021], ["O", 0.6744, 0.1134, 0.6458], ["O", 0.3026, 0.5818, 0.7629], ["O", 0.8958, 0.3695, 0.7765], ["Sr", 0.2733, 0.8642, 0.7906], ["Sr", 0.4529, 0.0534, 0.7315], ["B", 0.7978, 0.2459, 0.8535], ["B", 0.9954, 0.6749, 0.6873], ["B", 0.106, 0.8412, 0.7254], ["B", 0.8058, 0.4304, 0.9519], ["O", 0.1908, 0.1545, 0.7889], ["Sr", 0.1112, 0.0603, 0.6906], ["O", 0.7885, 0.1397, 0.6037], ["O", 0.9404, 0.4785, 0.9623], ["O", 0.5354, 0.0172, 0.6069], ["B", 0.9922, 0.8394, 0.9623], ["O", 0.8088, 0.1426, 0.9642], ["O", 0.1934, 0.8301, 0.7429], ["B", 0.669, 0.0966, 0.6182], ["O", 0.9974, 0.9655, 0.9634], ["O", 0.4866, 0.8098, 0.9233], ["O", 0.8989, 0.2834, 0.8341], ["B", 0.7013, 0.6133, 0.7687], ["O", 0.8455, 0.2795, 0.8808], ["O", 0.9457, 0.3007, 0.6804], ["O", 0.5009, 0.4152, 0.9027], ["B", 0.1827, 0.1754, 0.6065], ["B", 0.9837, 0.8639, 0.821], ["B", 0.3802, 0.2605, 0.7039], ["O", 0.9451, 0.5639, 0.7045], ["O", 0.7338, 0.8235, 0.604], ["B", 0.2025, 0.5362, 0.7827], ["O", 0.3087, 0.1659, 0.7248], ["Sr", 0.5666, 0.5618, 0.8225], ["O", 0.3529, 0.84, 0.84], ["O", 0.5517, 0.0323, 0.964], ["O", 0.6602, 0.2189, 0.7064], ["Sr", 0.0654, 0.206, 0.8254], ["O", 0.1329, 0.8208, 0.6095], ["O", 0.1507, 0.2886, 0.6734], ["O", 0.3198, 0.6533, 0.6741], ["O", 0.6715, 0.4875, 0.7851], ["O", 0.051, 0.0559, 0.6058], ["O", 0.3576, 0.7022, 0.9629], ["Sr", 0.1577, 0.6494, 0.6352], ["Sr", 0.1929, 0.6224, 0.7194], ["Sr", 0.423, 0.0699, 0.8574], ["O", 0.1108, 0.8262, 0.9621], ["Sr", 0.7857, 0.3813, 0.6677], ["O", 0.3447, 0.2145, 0.9623], ["B", 0.5385, 0.9483, 0.9154], ["O", 0.503, 0.9517, 0.7728], ["O", 0.9444, 0.6657, 0.662], ["B", 0.4836, 0.7685, 0.9503], ["Sr", 0.6819, 0.1436, 0.796], ["O", 0.3617, 0.2023, 0.678], ["O", 0.9613, 0.5306, 0.8719], ["Sr", 0.0415, 0.6414, 0.92], ["O", 0.0173, 0.8898, 0.7293], ["B", 0.4478, 0.3911, 0.8792], ["B", 0.8275, 0.6412, 0.8719], ["Sr", 0.925, 0.8284, 0.6298], ["Sr", 0.5456, 0.7876, 0.7529], ["O", 0.894, 0.9614, 0.6659], ["B", 0.6797, 0.0712, 0.9526], ["O", 0.352, 0.6769, 0.6084], ["O", 0.1863, 0.3019, 0.6064], ["Sr", 0.6718, 0.6191, 0.9306], ["O", 0.5922, 0.4132, 0.6469], ["O", 0.9897, 0.4581, 0.6105], ["O", 0.8648, 0.7059, 0.8944], ["O", 0.448, 0.8213, 0.7091], ["O", 0.4624, 0.4636, 0.9627], ["O", 0.35, 0.1017, 0.8129], ["B", 0.1854, 0.1333, 0.8899], ["Sr", 0.2718, 0.3413, 0.749], ["Sr", 0.5584, 0.8077, 0.6325], ["Sr", 0.3957, 0.4526, 0.6636], ["Sr", 0.9163, 0.954, 0.7664], ["O", 0.4716, 0.9991, 0.9018], ["O", 0.4319, 0.3283, 0.7918], ["O", 0.7853, 0.4678, 0.9273]]}, "definitions": "The barrier for holes is the channel's valence edge less the insulator's, and that for electrons is the insulator's conduction edge less the channel's. By our own rule, the glass's valence edge passes over one filled level for every 20 anions, which in oxides usually puts it 0.2 to 0.7 eV under the highest, and with nitrogen can put it further. Its conduction edge passes over up to as many empty levels that are spread over fewer than ten atoms.", "run_times": ["r²SCAN and HSE06 on the channel's crystal (4 atoms): 11 s on 16 vCPUs (Intel Xeon).", "melt, quench and vibrations of the glass with PET-MAD, 6 runs (117 atoms): 2,378 to 2,568 s each on 4 vCPUs (AMD EPYC).", "r²SCAN relaxation of the glass in the DFT code, 6 runs (117 atoms): 240 to 799 s each on 16 vCPUs (AMD EPYC, Intel Xeon).", "levels of the glass in the DFT code, once with HSE06 and twice with dielectric-dependent PBE0, 6 runs (117 atoms): 255 to 711 s each on 16 vCPUs (AMD EPYC, Intel Xeon).", "melt and quench of the insulator on the channel with PET-MAD, 10 runs (294 atoms): 847 to 1,697 s each on 16 vCPUs (AMD EPYC, Intel Xeon).", "r²SCAN relaxation of the stack in the DFT code, 10 runs (384 atoms): 709 to 1,377 s each on 16 vCPUs (Intel Xeon)."]}